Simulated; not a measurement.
{"formula": "Cs2LiRh3F12", "space_group": "R-3m", "property": "band gap", "method": {"name": "HSE06, without phonons or spin–orbit coupling, but for the values that name the coupling", "program": "dft", "known_error": "In our tests on 13 compounds of Ru, Rh or Os without moments, to which it gave under 2.3 eV, HSE06's gap was always wider than the measured one, by 0.35 eV on average."}, "notes": ["If this gap lies between the filled and the empty d levels of Rh, excitations within that shell can absorb light far below it.", "The change that spin–orbit coupling makes to the gap is from HSE06 made self-consistent with it.", "Coordinates of k are in the reciprocal axes of the conventional cell."], "structure": {"cell": {"a": 7.262, "c": 18.272}, "sites": [["Cs", "6c", 0, 0, 0.3653], ["Li", "3a", 0, 0, 0], ["Rh", "9d", 0.5, 0, 0.5], ["F", "18h", 0.1331, 0.8669, 0.9381], ["F", "18h", 0.1358, 0.8642, 0.192]], "relaxed_in": "r²SCAN", "starting_structure": "a calculated one from the Alexandria database"}, "values": {"band_gap_eV": 3.46, "gap_type": "direct", "valence_top_at": "Γ", "conduction_bottom_at": "Γ", "least_direct_gap_eV": 3.46, "band_gap_with_spin_orbit_eV": 3.31, "valence_top_with_spin_orbit_at": "zone-boundary point k = (0, 0, 1.5)", "conduction_bottom_with_spin_orbit_at": "zone-boundary point k = (0, 0, 1.5)", "least_direct_gap_with_spin_orbit_eV": 3.31}, "ground_state": {"method": "r²SCAN", "program": "dft", "energy_above_hull_meV_per_atom": 0, "band_gap_eV": 1.62, "magnetic_order": "none"}, "notes_on_the_results": {"notes": ["The conduction bands are as low at the zone-boundary point k = (0, 0, 1.5), to within 0.01 eV."]}, "run_times": {"this_property": ["HSE06 single point with band energies, 2 runs (18 atoms): 18 s (3×3×3 k-mesh, bands at 3 k-points) and 30 s (50 k-points, bands at 2 k-points) on 16 vCPUs (Intel Xeon).", "r²SCAN+SOC single point with band energies (18 atoms, 3×3×3 k-mesh, with a search for the band edges over many further k-points): 9 s on 16 vCPUs (Intel Xeon).", "HSE06+SOC single point with band energies (18 atoms, 3×3×3 k-mesh, bands at 1 k-point): 75 s on 32 vCPUs (Intel Xeon).", "Together these used 55 vCPU-minutes."]}}